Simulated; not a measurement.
{"formula": "C5H4CuN3O", "space_group": "Pnma", "property": "refractive index and optical absorption", "method": {"name": "r²SCAN+rVV10 by independent particles, moved to HSE06's gap, without excitons, local fields, phonons or spin–orbit coupling", "program": "dft", "known_error": "In our tests on 54 crystals with direct gaps over 1.2 eV, it missed the refractive index measured below the gap by 3% on average, while Abbe numbers were about a quarter too high, and absorption near the edge was often only half the measured."}, "notes": ["Local fields, which are strong in a molecule or a molecular ion, would lower the index most along its bonds, and can halve the birefringence, though they hardly changed a carbonate's.", "The onsets share the error of HSE06's gap. In our tests on 80 compounds of Cu or Ag, HSE06 missed the measured gap by 0.35 eV on average, and was usually too narrow.", "The remaining notes are on the crystal's structure and ground state.", "r²SCAN+rVV10 puts Cu's and Ag's filled d levels too high, so such a compound's gap is typically 0.6 to 1.1 eV too narrow, and can close."], "caution": "The crystal's structure or ground state is in some doubt; see the notes after the results.", "structure": {"cell": {"a": 5.72, "b": 11.679, "c": 8.733}, "sites": [["Cu", "4c", 0.1832, 0.25, 0.147], ["C", "4c", 0.1208, 0.25, 0.4921], ["C", "8d", 0.0436, 0.5271, 0.8546], ["C", "8d", 0.1197, 0.0753, 0.9155], ["O", "4c", 0.1979, 0.25, 0.6192], ["N", "4c", 0.0411, 0.25, 0.3647], ["N", "8d", 0.077, 0.1039, 0.0623], ["H", "8d", 0.0771, 0.5498, 0.7364], ["H", "8d", 0.213, 0.1366, 0.8451]], "relaxed_in": "r²SCAN+rVV10", "starting_structure": "a measured one from the Crystallography Open Database"}, "values": {"refractive_index_at_long_wavelengths": 2.01, "electronic_permittivity": 4.04, "refractive_index_at_589_nm": 2.44, "refractive_index_at_589_nm_by_polarisation": {"along a": 2.03, "along b": 2.96, "along c": 2.23}, "birefringence_at_long_wavelengths": 0.456, "birefringence_at_589_nm": 0.931, "abbe_number": null, "onset_of_direct_absorption_at_1_per_μm_eV": 2.22, "onset_above_band_gap_eV": 0.05, "onset_of_direct_absorption_at_10_per_μm_eV": 2.33, "direct_absorption_at_589_nm_per_μm": 0, "efficiency_of_an_ideal_solar_cell_0.5_μm_thick_by_direct_absorption_percent": 17.8}, "ground_state": {"method": "r²SCAN+rVV10", "program": "dft", "energy_above_hull_meV_per_atom": 247, "magnetic_order": "none"}, "notes_on_the_results": {"notes": ["Every transition is moved up by 1.10 eV, which makes the least direct gap 2.19 eV, as in HSE06. The band gap in HSE06 is 2.16 eV, and without phonons nothing is absorbed between the two.", "The transition across r²SCAN+rVV10's least direct gap, at Γ, is weak: its Kane energy 2|p|²/m is 0.03 eV, as a mean over polarisations (0.00 along a, 0.08 along b and 0.00 along c). That is summed over the 2 transitions within about 0.03 eV of the lowest. The first transition at that point whose mean Kane energy is 1 eV or more lies 2.94 eV higher.", "The polarisations' onsets lie close together: their spread, from where one reaches 1 per μm to where all do, is 0.03 eV.", "Up to 9 eV, the mean ε₂, smoothed by 0.1 eV, has 7 peaks, of which the lowest in energy and the most prominent are 4.1 at 2.7 eV, 4.4 at 6.8 eV, 3.7 at 7.3 eV and 2.6 at 8.6 eV.", "The mean index doesn't rise from 656 nm to 486, where it is 2.26 and 2.15, so it has no Abbe number.", "Sunlight (AM1.5G) offers 11.3 mA/cm² above the band gap of 2.16 eV, of which a film 500 nm thick on a mirror, with no reflection at its front, absorbs 10.4. With only the radiative loss of a perfect absorber with that gap, a film's efficiency would be 17.8%.", "The remaining notes are on the crystal's structure and ground state.", "Its volume ends 6% smaller than in the measured structure from which it began."]}, "run_times": {"this_property": ["HSE06 single point with band energies (56 atoms, 45 k-points, bands at 9 k-points): 49 s on 32 vCPUs (AMD EPYC).", "r²SCAN+rVV10 single point with independent-particle optics (56 atoms, 36 k-points, 18-point k-mesh for the optics, 267 bands, k·p interpolation between the k-points): 42 s on 16 vCPUs (AMD EPYC).", "r²SCAN+rVV10 single point with independent-particle optics (56 atoms, 36 k-points, 1 k-point for the optics, 68 empty bands): 31 s on 16 vCPUs (AMD EPYC).", "Together these used 46 vCPU-minutes."]}}